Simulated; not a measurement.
{"formula": "SrFe2C2", "space_group": "I4/mmm", "property": "orbital make-up of the electronic states", "method": {"name": "r²SCAN, with Löwdin's projections of the states", "program": "our DFT code", "known_error": "In our tests on 61 crystals, our DFT code and VASP agreed within 0.05 eV on a centre and 1 point on a share nine times in ten, but another choice of orbitals often changes a share by 10 to 60% of itself, and typically moves a centre by 0.1 eV, or by 0.3 for an early metal's d and 0.7 for a metal's p."}, "notes": ["Our DFT code projects the states on free atoms' orbitals, made orthogonal by Löwdin's method, and our own script averages over energy, so counts and shares are approximate.", "A shell's centre is the mean energy of the middle 80% of its filled states, over all its element's atoms, and its marks are the means around their 10% and 90% points. Its count includes its share of the bonds, so a formally empty shell has one too.", "Energies are from the Fermi level, and states are counted down to −12 eV, or −17 for C 2p. A shell may have gaps between its marks, so its centre is a mean and needn't be a level. Weight in a distant band can pull a mark far out, and the centre too.", "Densities of states are of both spins, and are converged to about 5%, except beside narrow peaks and in dips. Those at the Fermi level are averaged over about 0.1 eV, so beside a steep edge they take in its tail.", "The rest of the states lies in shells that aren't named, such as most elements' outer s, or in no orbital, as between the atoms. Most metals' empty p shells aren't projected on, so their neighbours' counts and shares take in part of that weight.", "The empty d shell of Sr is projected on for the shares, and not for the counts.", "The d shell of Sr is wide enough to take in part of the neighbours' states, so its weight at the Fermi level can be too high.", "The remaining notes are on the crystal's structure and ground state.", "r²SCAN puts the magnetic metals Cr, Fe and Co too low in energy beside many of their compounds, so one that has been made can seem unstable, most of all where that element is among its competing phases.", "r²SCAN can give a metal moments that are too large, or that the real one lacks, and can choose the wrong order."], "values": {"filled_shells": {"Fe 3d": {"electrons_per_atom": 6.8, "centre_eV": -2.73, "lower_mark_eV": -5.5, "upper_mark_eV": -0.5}, "C 2p": {"electrons_per_atom": 3.5, "centre_eV": -4.49, "lower_mark_eV": -6.1, "upper_mark_eV": -2.4}}, "states_at_the_fermi_level_per_eV_per_atom": 0.22, "mean_states_per_eV_per_atom_in_ranges_from_the_fermi_level": {"−1.5 to 0 eV": 0.65, "−0.3 to 0 eV": 0.35, "0 to 0.3 eV": 0.24, "0 to 1.5 eV": 0.5}, "shares_at_the_fermi_level_percent": {"Fe 3d": 74, "C 2p": 13, "Sr 4d": 10, "the rest": 3}, "states_at_the_fermi_level_per_eV_per_atom_of_its_element": {"Sr 4d": 0.11, "Fe 3d": 0.41, "C 2p": 0.07}}, "structure": {"cell": {"a": 3.527, "c": 10.436}, "sites": [["Sr", "2a", 0, 0, 0], ["Fe", "4d", 0, 0.5, 0.25], ["C", "4e", 0, 0, 0.323]], "relaxed_in": "r²SCAN", "starting_structure": "a calculated one, made by putting other elements into a structure from the Materials Project or the Crystallography Open Database and relaxing it with the learned potential PET-OMat"}, "ground_state": {"method": "r²SCAN", "program": "our DFT code", "energy_above_hull_meV_per_atom": 142, "magnetic_order": "antiferromagnetic"}, "notes_on_the_results": {"notes": ["Within 1.5 eV of the Fermi level the density of states, per eV and atom and averaged over about 0.1 eV, is highest (1.35) at −0.45 eV. It stays above half of that from −0.62 to −0.33 eV. Within 1.5 eV of the Fermi level it is lowest (0.20) at +0.05 eV."]}, "run_times": {"this_property": ["Our DFT code, r²SCAN single point with density of states, 2 runs (5 atoms, 11×11×11 k-mesh, 20×20×20 k-mesh for the density of states, spin-polarised): 38 to 52 s each on 16 vCPUs (AMD EPYC).", "Of these, the runs added for the analysis of the shells (methods run: r²SCAN) used 14 vCPU-minutes.", "Of these, the runs added for the analysis of the Fermi level (methods run: r²SCAN) used 10 vCPU-minutes.", "A calculation may also rest on runs that weren't added for it."]}}